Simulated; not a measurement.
{"formula": "WO3", "space_group": "P6_3cm", "property": "relaxed structure and formation energy", "method": {"name": "r²SCAN", "program": "our DFT code", "known_error": "On oxides and halides in our tests, it missed measured formation enthalpies by 0.07 eV per atom and volumes by 1% on average. Its competing phases and elements may have used any of our builds. Put on one zero, their energies agreed within 0.13 meV per atom in nine of ten, but about one magnetic run in fifty ended in another state."}, "notes": ["A learned potential took the relaxation's first steps, and DFT finished it. No distortion of lower symmetry was looked for, except any that an order of spins or orbitals brings, so the crystal may be unstable against one.", "The values with spin–orbit coupling rest on a further run, with no atom moved. All the others leave it out. In our tests on six compounds, our DFT code and VASP differed by 0.01 eV per atom on average in the coupling's effect on the formation energy.", "The hull is built from a list of measured and predicted phases of these elements, in the same method. Most of those were relaxed by a learned potential and then loosely by DFT, which in a few left the potential's cell as it was.", "In our tests the cohesive energies of 22 transition metals missed by 0.4 eV per atom on average, and a compound carries its elements' errors in proportion.", "A label such as O1 counts that element's sites, in the structure's order.", "The formation energy is relative to bcc W and O₂ molecules.", "The gap in r²SCAN is typically 20 to 30% too narrow, by our tests.", "With spin–orbit coupling a gap in r²SCAN is usually too narrow, so it needn't be nearer the real one than the gap without."], "structure": {"cell": {"a": 7.385, "c": 7.674}, "sites": [["W", "6c", 0.471, 0, 0], ["O", "6c", 0.4969, 0, 0.2303], ["O", "12d", 0.2086, 0.4253, 0.4775]], "relaxed_in": "r²SCAN", "before_relaxation": {"source": "a calculated one from the Materials Project", "space_group": "P6_3cm", "cell": {"a": 7.403, "c": 7.678}, "sites": [["W", "6c", 0.4729, 0, 0], ["O", "6c", 0.4969, 0, 0.2323], ["O", "12d", 0.2085, 0.4256, 0.4789]]}}, "values": {"formation_energy_eV_per_atom": -2.302, "energy_above_hull_meV_per_atom": 11, "cohesive_energy_eV_per_atom": 6.42, "band_gap_eV": 2.4, "gap_is_direct": true, "least_direct_gap_eV": 2.4, "density_g_per_cm3": 6.37, "volume_Å3_per_atom": 15.1, "magnetic_order": "none", "formation_energy_with_spin_orbit_eV_per_atom": -2.287, "band_gap_with_spin_orbit_eV": 2.25, "least_direct_gap_with_spin_orbit_eV": 2.27, "dimensions_of_bonding": 3, "is_polar": true, "nearest_neighbours_Å": {"W–O": 1.78}, "neighbours": {"W": "6 O (3 at 1.78 to 1.80 and 3 at 2.04 to 2.08 Å) [WO₆ octahedron, uneven bonds, angles 80 to 101°]", "O1": "2 W at 1.78 and 2.08 Å (180° apart)", "O2": "2 W at 1.80 and 2.04 Å (150° apart)"}, "shortest_distances_of_other_pairs_Å": {"W–W": 3.71}, "lowest_mixture_of_other_formulas": [{"formula": "W25O73", "space_group": "P2/c", "share_of_atoms": 0.98, "formation_energy_eV_per_atom": -2.31, "structure_is_from": "the Materials Project"}, {"formula": "O2", "space_group": "C2/m", "share_of_atoms": 0.02, "formation_energy_eV_per_atom": -0.028, "structure_is_from": "the Materials Project"}], "energy_above_that_mixture_meV_per_atom": -38}, "measured": ["Measured on WO3 (P21/c): band gap 2.7 eV (indirect).", "Measured on WO3 (P21/c): band gap 2.6 eV.", "Measured on WO3 (monoclinic, P21/c): band gap 2.8 eV.", "Measured on WO3 (P21/c): cohesive energy 2439.8 kJ/mol (standard enthalpy of atomisation at 298 K).", "Measured on WO3 (P21/c): cohesive energy 2439.8 kJ/mol (enthalpy of atomisation at 298.15 K).", "Measured on WO3 (P21/c): cohesive energy 2439.8 kJ/mol, or 6.3217 eV per atom (enthalpy of atomisation at 298.15 K).", "Measured on WO3 (P21/c): density 7.16 g/cm³ (specific gravity).", "Measured on WO3 (P21/c): density 7.3 g/cm³.", "Measured on WO3 (P21/c): formation enthalpy -842.9 kJ/mol, or -2.184 eV/atom.", "Measured on WO3 (yellow, P21/c): formation enthalpy -200.8 kcal/mol, or -2.177 eV/atom (298 K).", "Measured on WO3 (P21/c): formation enthalpy -194 kcal/mol (298 K).", "Measured on WO3 (P21/c): smallest direct gap 3.5 eV (direct optical gap, photoelectrochemical).", "Measured on WO3 (P21/c): volume 13.24 Å³/atom (diffraction).", "Measured on WO3 (P21/c): volume 13.22 Å³/atom (diffraction)."], "notes_on_the_results": {"notes": ["Through its 6 O, W shares corners with 6 W (W–O–W 150 to 180°).", "The crystal lies 11 meV per atom above another structure of this formula, a measured one (COD 2106293) in space group P-1. That structure has a formation energy of −2.313 eV per atom and 13.4 Å³ per atom, and is listed with 32 atoms in its primitive cell. On its own mesh of k-points, that structure's gap is 2.1 eV in r²SCAN.", "No moments survive from a start with parallel spins.", "The band gap is direct, at a point near k = (0.1, 0, 0). Here k is in the reciprocal axes of the conventional cell."]}, "run_times": {"relaxation_and_ground_state": ["The learned potential PET-MAD, first guess at the structure, which DFT may not use (24 atoms): 14 s on 4 vCPUs (AMD EPYC).", "Our DFT code, r²SCAN single point, 3 runs (24 atoms): from 12 s (3×3×3 k-mesh) to 20 s (5×5×5 k-mesh) on 4 vCPUs (AMD EPYC), summing to 52 s.", "Our DFT code, r²SCAN relaxation (24 atoms, 3×3×3 k-mesh, 7 steps): 23 s on 4 vCPUs (AMD EPYC).", "Our DFT code, r²SCAN single point with band energies (24 atoms, 3×3×3 k-mesh, bands at 28 k-points): 12 s on 16 vCPUs (AMD EPYC).", "Our DFT code, r²SCAN single point with band energies (24 atoms, 3×3×3 k-mesh, bands at 13 k-points): 18 s on 4 vCPUs (AMD EPYC).", "Our DFT code, r²SCAN+SOC single point with band energies, 2 runs (24 atoms, 3×3×3 k-mesh): 19 s (with a search for the band edges over many further k-points) and 23 s (bands at 11 k-points) on 16 vCPUs (AMD EPYC).", "Together these used 22 vCPU-minutes."]}}